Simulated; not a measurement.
{"formula": "Sr2MnO4", "space_group": "I4/mmm", "property": "phonon spectrum", "method": {"name": "harmonic phonons by finite displacements in r²SCAN+U", "program": "The DFT code for the forces and phonopy 4.13 for the interpolation, with our own scripts for the force constants and sums", "known_error": "In our tests of r²SCAN on magnetic insulators, mostly with a U, the highest optical frequency at Γ, without any longitudinal shift, was typically 1% from the measured one and at worst 35% (17 crystals), and the entropy, which lacks the spins' part, up to 22% too low (4)."}, "notes": ["The force constants are from frozen waves at 8 distinct wavevectors, on a superlattice that is at least 10 Å across.", "Its magnetic state has less symmetry than its space group, as has any distortion that comes with it, which can split modes, and where it makes two kinds of one named point, the softer is listed.", "The LO–TO splitting is from Born charges and ε∞ found by perturbation theory with PBEsol+U, on the crystal as relaxed in PBEsol+U, with a U of 3.9 eV on Mn, so the longitudinal modes and the highest frequency are less sure than the rest.", "The optical frequencies at Γ are without the shift of the longitudinal modes.", "The sums over the modes are given whether or not the crystal survives to each temperature, and leave out anharmonicity, thermal expansion and the spins' part.", "An instability between the calculated wavevectors could be missed, as could a weak one to a uniform strain.", "The Debye temperature is that of a Debye spectrum with the same mean frequency, and can lie far from the usual one, which rests on the sound waves.", "The dispersion's lines are in the reciprocal axes of the conventional cell, and run from Γ up to the wave that doubles the primitive cell. A point with * is interpolated, which is least sure for the lowest branches, and can make a real mode imaginary. At ζ = 0 the longitudinal modes have their shift for that direction. The moments make some equivalent directions unlike. Each line is only one of those, and its indices don't say which.", "Wavevectors q are in the reciprocal axes of the conventional cell.", "The remaining notes are on the crystal's structure and ground state.", "In our tests on oxides, the gap in r²SCAN with a U missed measured ones by 0.5 eV on average, and was about as often too wide as too narrow.", "r²SCAN+U can choose the wrong magnetic order, or give one to a crystal that really has none."], "structure": {"cell": {"a": 3.789, "c": 12.494}, "sites": [["Sr", "4e", 0, 0, 0.3557], ["Mn", "2a", 0, 0, 0], ["O", "4c", 0, 0.5, 0], ["O", "4e", 0, 0, 0.1554]], "relaxed_in": "r²SCAN+U (U = 1.7 eV on Mn)", "starting_structure": "a measured one from the Crystallography Open Database"}, "values": {"has_imaginary_modes": false, "highest_frequency_cm-1": 783, "optical_frequencies_at_gamma_cm-1": [132, 132, 185, 185, 211, 222, 301, 301, 303, 303, 313, 314, 323, 397, 460, 518, 518, 531], "highest_longitudinal_frequency_at_gamma_cm-1": 695, "frequencies_at_zone_boundary_cm-1": {"q = (0, 0, 1)": [73, 73, 113, 113, 144, 181, 186, 186, 218, 290, 290, 308, 308, 318, 318, 322, 435, 518, 519, 574, 584], "q = (1/2, 0, 1/2)": [119, 120, 132, 137, 161, 190, 207, 208, 247, 303, 313, 334, 337, 341, 382, 438, 450, 486, 488, 515, 740], "q = (1/2, 1/2, 0)": [139, 143, 151, 152, 153, 166, 174, 174, 219, 278, 301, 313, 406, 413, 443, 448, 449, 452, 476, 609, 782]}, "dispersion_cm-1": {"(ζ, 0, 0)": {"ζ = 0": [0, 0, 0, 132, 132, 185, 196, 211, 222, 301, 301, 303, 304, 313, 323, 397, 447, 460, 518, 531, 695], "ζ = 1/4*": [84, 87, 129, 133, 134, 176, 202, 218, 258, 262, 309, 319, 322, 336, 367, 408, 451, 465, 518, 519, 750], "ζ = 1/2*": [119, 120, 124, 152, 158, 191, 199, 207, 248, 308, 313, 333, 338, 341, 380, 431, 456, 486, 489, 514, 740], "ζ = 3/4*": [96, 110, 114, 125, 174, 184, 199, 202, 237, 259, 299, 324, 328, 338, 359, 404, 437, 490, 520, 538, 720], "ζ = 1": [73, 73, 113, 113, 144, 181, 186, 186, 218, 290, 290, 308, 308, 318, 318, 322, 435, 518, 519, 574, 584]}, "(ζ, ζ, 0)": {"ζ = 0": [0, 0, 0, 132, 132, 185, 196, 211, 222, 301, 301, 303, 304, 313, 323, 397, 447, 460, 518, 531, 695], "ζ = 1/8*": [57, 62, 103, 126, 139, 179, 200, 222, 237, 267, 299, 307, 327, 348, 355, 406, 452, 462, 523, 537, 723], "ζ = 1/4*": [103, 107, 125, 147, 152, 181, 216, 227, 233, 274, 276, 310, 372, 386, 396, 416, 452, 463, 512, 584, 765], "ζ = 3/8*": [126, 136, 139, 154, 155, 185, 193, 196, 220, 270, 299, 310, 406, 413, 420, 431, 447, 455, 496, 609, 782], "ζ = 1/2": [139, 143, 151, 152, 153, 166, 174, 174, 219, 278, 301, 313, 406, 413, 443, 448, 449, 452, 476, 609, 782]}, "(0, 0, ζ)": {"ζ = 0": [0, 0, 0, 132, 132, 185, 185, 211, 247, 301, 301, 303, 303, 313, 314, 323, 448, 518, 518, 531, 602], "ζ = 1/4*": [24, 24, 45, 130, 130, 185, 185, 209, 244, 298, 298, 305, 306, 314, 314, 323, 445, 518, 518, 537, 601], "ζ = 1/2*": [47, 47, 87, 125, 125, 186, 186, 202, 234, 294, 294, 307, 307, 316, 316, 322, 441, 518, 518, 550, 597], "ζ = 3/4*": [65, 65, 117, 117, 124, 186, 186, 191, 223, 291, 291, 308, 308, 317, 317, 322, 437, 518, 519, 564, 590], "ζ = 1": [73, 73, 113, 113, 144, 181, 186, 186, 218, 290, 290, 308, 308, 318, 318, 322, 435, 518, 519, 574, 584]}}, "density_of_states": {"bin_width_cm-1": 40, "percent_of_modes": [0, 1, 5, 15, 11, 10, 5, 10, 5, 7, 8, 7, 6, 3, 1, 1, 0, 0, 2, 2]}, "mean_frequency_cm-1": 316, "mean_frequency_by_element_cm-1": {"Sr": 153, "Mn": 329, "O": 394}, "debye_temperature_of_the_mean_frequency_K": 606, "widest_gap_cm-1": 0, "zero_point_energy_meV_per_atom": 58.7, "vibrational_free_energy_meV_per_atom": {"50 K": 59, "100 K": 57, "200 K": 48, "298 K": 30, "600 K": -61, "1000 K": -239}, "vibrational_entropy_J_per_K_mol_atoms": {"50 K": 1.0, "100 K": 4.7, "200 K": 13.4, "298 K": 20.8, "600 K": 36.3, "1000 K": 48.6}, "isochoric_heat_capacity_J_per_K_mol_atoms": {"50 K": 2.7, "100 K": 8.6, "200 K": 16.5, "298 K": 20.2, "600 K": 23.5, "1000 K": 24.4}, "isochoric_specific_heat_at_298_K_J_per_g_K": 0.48, "mean_on_site_force_constant_N_per_m": {"Sr": 135, "Mn": 399, "O": 169}, "rms_displacement_along_one_axis_at_298_K_Å": {"Sr": 0.07, "Mn": 0.053, "O": 0.078}, "rms_displacement_along_one_axis_at_0_K_Å": {"Sr": 0.037, "Mn": 0.034, "O": 0.057}, "rms_displacement_by_axis_at_298_K_Å": {"Sr": {"c": 0.065, "perpendicular to c": 0.072}, "Mn": {"c": 0.057, "perpendicular to c": 0.051}, "O": {"c": 0.079, "perpendicular to c": 0.078}}}, "ground_state": {"method": "r²SCAN+U", "program": "dft", "energy_above_hull_meV_per_atom": 0, "magnetic_order": "antiferromagnetic"}, "notes_on_the_results": {"notes": ["The zone's boundary is listed only where a wave doubles the cell. The softest mode there has 57% of its kinetic energy on Sr, 22% on O and 21% on Mn, and moves the atoms mostly perpendicular to c.", "The spectrum has no gap wider than 6 cm⁻¹.", "The forces are those of its calculated antiferromagnetic order at 0 K."]}, "run_times": {"this_property": ["r²SCAN+U single point (14 atoms, 128 k-points, spin-polarised): 13 s on 4 vCPUs (AMD EPYC).", "r²SCAN+U single point, 51 runs (spin-polarised): from 8 s (14 atoms, 128 k-points) to 51 s (28 atoms, 64 k-points) on 16 vCPUs (AMD EPYC), summing to 22 min.", "PBEsol+U single point, 3 runs (14 atoms, spin-polarised): from 9 s (75 k-points) to 25 s (256 k-points) on 4 vCPUs (AMD EPYC), summing to 54 s.", "PBEsol+U relaxation (14 atoms, 120 k-points, spin-polarised, 6 steps): 8 s on 16 vCPUs (AMD EPYC).", "PBEsol+U single point with band energies (14 atoms, 200 k-points, bands at 133 k-points, spin-polarised): 18 s on 16 vCPUs (AMD EPYC).", "PBEsol+U single point with band energies (14 atoms, 200 k-points, bands at 22 k-points, spin-polarised): 30 s on 4 vCPUs (AMD EPYC).", "PBEsol+U DFPT permittivity and Born charges with their ground state (14 atoms, 128 k-points, 256-point k-mesh for the field's response in a reduced basis, 1,152-point k-mesh for the sum of the electric susceptibility, spin-polarised): 3.4 min on 16 vCPUs (AMD EPYC).", "phonopy, phonon spectrum and thermal properties from given force constants (7 atoms): 3 s on 4 vCPUs (AMD EPYC).", "phonopy, phonon density of states from given force constants (7 atoms): 3 s on 4 vCPUs (AMD EPYC).", "phonopy, phonon dispersion from given force constants (7 atoms): 2 s on 4 vCPUs (AMD EPYC).", "Together these used 6.9 vCPU-hours."]}}